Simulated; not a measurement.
{"step": "Si(CH3)2* → SiCH3* + CH3*", "face": "Ir(111)", "about": "Part of a network of reactions for the thermal atomic layer deposition of Ir on itself. The slab was cut from the crystal at rev-vdW-DF2's lattice (a = 3.859 Å), and is 11.1 Å thick, with its lowest 67% of atoms held. In rev-vdW-DF2's tests of this slab with Cl, CO and an adatom, a finer k-mesh than the energies' moved an energy of adsorption by up to 0.02 eV (1.0%), a wider cell (where the site was the same) by 0.05 eV (2.3%), and more held layers by 0.06 eV (2.9%), where the percentages are of those energies' mean size.", "method": "Plane-wave PAW DFT in our DFT code. rev-vdW-DF2 made the structures and vibrations, from starts that learned potentials proposed, and r²SCAN+rVV10, optB88-vdW and RPBE are single points on those structures. optB88-vdW is close kin to rev-vdW-DF2, so their agreement shows little, and RPBE has no dispersion, so it binds large fragments too weakly. A star marks what is adsorbed. Each fragment is alone in its cell on a clean face, where a film that grows is crowded and rough. Energies are electronic, with no zero-point energy unless they say so. The slab is Ir96, with its lowest 64 atoms held, in a cell of 1.03 nm² by 27.5 Å, with a dipole correction. Its k-mesh is 2×2 shifted for structures and 3×3 shifted for energies, which are extrapolated from a Gaussian smearing of 0.2 eV. Each energy had a search for lower electronic states. rev-vdW-DF2's also tested for a magnet, and the other methods have spin only where it found one. Wavenumbers are with the slab held still, so by the reduced mass the stretch of a bond to one of its atoms is too low, by up to about half where that atom is much the lighter. Reactants and products are each at their lowest found, and apart, from runs that aren't among those timed here. Atoms count as bonded within 1.22 times the sum of their covalent radii plus 0.1 Å, and hollows of different stacking aren't told apart.", "search": "The learned potential PET-MAD began 18 scans and 40 guesses with the bonds half made, and refined the lowest, which it also tried at 24 other places. Another learned potential climbed from 32 copies of the lowest tops. DFT tried 2 of the lowest paths, and a lower one may exist. Moves between sites and conformers are taken to be faster than the step. One calculator jumped between all these structures, which is the likely cause of any warning on its trajectory's energy.", "known_errors": ["Against 15 barriers of small molecules on Ru, Rh, Ir and NiAl, derived from measurements (three are those of functionals that match molecular beams, one of them RPBE), the mean absolute error was 0.41 eV (46% of the mean size) in rev-vdW-DF2, 0.50 (55%) in r²SCAN+rVV10, 0.35 (39%) in optB88-vdW and 0.16 (18%) in RPBE. On average rev-vdW-DF2 put the 7 from the gas 0.56 eV (77%) too low, the 5 splittings on the surface 0.29 eV (31%) too low and the 3 recombinations 0.28 eV (22%) too high. In rev-vdW-DF2, 29 differences between them of over 0.2 eV (0.87 on average) were 58% off, and 86% had the right sign. So rev-vdW-DF2 missed our pass mark (0.2 eV and 25%, with differences under 50% off and 85% right in sign). RPBE met it. Trends between faces are barely tested. No measured case had a halogen, a precursor or a large ligand, or was on Mo or a silicide.", "A random 162 steps were searched again on PET-MAD alone, about three times as hard and from another seed. In rev-vdW-DF2 its top was over 0.1 eV lower (about 14% of a typical barrier) in 24, and that much higher in 11. Only 10 of the lower ones were converged saddles that lead to the products, and those were at most 0.5 eV lower.", "As a test of the program alone, VASP made r²SCAN+rVV10 single points on the same structures for 1099 steps of smaller fragments without spin. Its barriers differed from our DFT code's by a mean 0.004 eV (0.6% of their mean size), and by at most 0.03."], "outcome": "The top is a saddle that was converged on DFT's forces, with a negative curvature along its mode. DFT relaxations from its two sides gave the structures before and after it. Those could stop at 0.05 eV/Å, so either may be a shelf and no true minimum.", "top_above_the_reactants_eV": {"rev-vdW-DF2": 0.21, "r²SCAN+rVV10": 0.12, "optB88-vdW": 0.31, "RPBE": 0.33, "range": "0.21 eV, 87% of their mean size (0.19 eV without RPBE)"}, "reaction_energy_eV": {"rev-vdW-DF2": -0.41, "r²SCAN+rVV10": -0.49, "optB88-vdW": -0.36, "RPBE": -0.35, "range": "0.14 eV, 35% of their mean size (0.13 eV without RPBE)", "signs": "agree"}, "rates": {"about": "By transition-state theory, at kT/h over the highest in free energy of the top and the two sides, with no tunnelling, diffusion or count of equivalent paths. Where two fragments meet, a constant is per site, and is to be multiplied by both coverages. The adsorbate's atoms vibrate harmonically on a rigid slab, with imaginary modes and those under 50 cm⁻¹ raised to that, which understates the entropy of what is loosely bound.", "°C": [200, 300, 400], "forward": {"rev-vdW-DF2_zero_point_change_to_the_top_eV": 0.0, "rev-vdW-DF2_prefactor_over_the_top_at_300_°C_per_s": "6.6e+11", "log10_rate_constant_per_s": {"rev-vdW-DF2": [9.6, 10.0, 10.3], "r²SCAN+rVV10": [10.6, 10.8, 11.0], "optB88-vdW": [8.6, 9.2, 9.6], "RPBE": [8.3, 8.9, 9.4], "range": [2.3, 1.9, 1.6], "range_without_RPBE": [2.0, 1.6, 1.4]}}, "backward": {"rev-vdW-DF2_zero_point_change_to_the_top_eV": -0.01, "rev-vdW-DF2_prefactor_over_the_top_at_300_°C_per_s": "3.6e+11", "log10_rate_constant_per_s": {"rev-vdW-DF2": [5.0, 6.1, 6.9], "r²SCAN+rVV10": [5.1, 6.2, 7.0], "optB88-vdW": [4.6, 5.8, 6.6], "RPBE": [4.4, 5.6, 6.5], "range": [0.7, 0.6, 0.5], "range_without_RPBE": [0.5, 0.4, 0.4]}}}, "in_rev-vdW-DF2": {"apart": {"Si(CH3)2*": "Si to 2 Ir", "CH3*": "C to 1 Ir", "SiCH3*": "Si to 3 Ir"}, "along_the_path": {"before": {"eV_against_the_top_on_the_structures_mesh": -0.2, "parting_Si5–C6_Å": 1.89, "bonded": "Si to 2 Ir"}, "top": {"eV_against_the_top_on_the_structures_mesh": 0.0, "parting_Si5–C6_Å": 2.09, "bonded": "Si to 3 Ir; C to 1 Ir"}, "after": {"eV_against_the_top_on_the_structures_mesh": -0.21, "parting_Si5–C6_Å": 2.75, "bonded": "Si to 3 Ir; C to 1 Ir"}}, "at_the_top": {"bonds_to_the_slab_Å": {"Si5–Ir(s)": [2.33, 2.34, 2.49], "C6–Ir(s)": [2.34]}, "own_bonds_Å": {"C1–H2": 1.1, "C1–H3": 1.1, "C1–H4": 1.1, "C1–Si5": 1.88, "Si5–C6": 2.09, "C6–H7": 1.1, "C6–H8": 1.1, "C6–H9": 1.1}, "bader_charge_e": 1.06, "bader_charges_e": {"C1": -0.7, "H2": 0.04, "H3": 0.03, "H4": 0.03, "Si5": 2.06, "C6": -0.57, "H7": 0.09, "H8": 0.04, "H9": 0.04}, "work_function_eV": {"clean": 5.75, "with_it": 4.8}, "d_band_centre_of_the_bonded_atoms_when_clean_eV": -2.13, "largest_move_of_a_slab_atom_Å": 0.15, "wavenumbers_cm-1": "110i 93 125 149 179 207 256 275 342 382 572 704 731 744 795 1171 1221 1357 1372 1390 1402 2909 2942 2953 3018 3025 3036", "structure_Å": "C1 0.00 0.00 3.50; H2 0.01 -1.09 3.34; H3 -0.90 0.28 4.06; H4 0.89 0.29 4.08; Si5 0.01 0.81 1.81; C6 0.01 2.79 2.48; H7 0.02 3.86 2.22; H8 0.93 2.64 3.07; H9 -0.90 2.65 3.08; Ir(s) 0.00 2.67 0.14; Ir(s) 1.45 0.23 0.07; Ir(s) -1.43 0.24 0.06"}}, "run_times": ["a search for a fragment's poses with the learned potential PET-MAD (105 atoms): 917 s on 16 vCPUs (Intel Xeon).", "a search for a step's saddles with the learned potential PET-MAD (105 atoms): 1,194 s on 16 vCPUs (AMD EPYC).", "rev-vdW-DF2 search for a saddle and its ends in our DFT code, with the learned potential PET-MAD choosing the steps (105 atoms): 1,341 s on 16 vCPUs (Intel Xeon).", "rev-vdW-DF2 relaxation of a slab in our DFT code (96 atoms): 58 s on 16 vCPUs (AMD EPYC).", "rev-vdW-DF2 single point on a slab in our DFT code, with a search for lower electronic states, 3 runs (96 to 105 atoms): 30 to 578 s each on 16 vCPUs (AMD EPYC).", "r²SCAN+rVV10 single point on a slab in our DFT code, with a search for lower electronic states, 2 runs (96 to 105 atoms): 206 to 646 s each on 16 vCPUs (AMD EPYC, Intel Xeon).", "optB88-vdW single point on a slab in our DFT code, with a search for lower electronic states, 2 runs (96 to 105 atoms): 52 to 113 s each on 16 vCPUs (AMD EPYC, Intel Xeon).", "RPBE single point on a slab in our DFT code, with a search for lower electronic states, 2 runs (96 to 105 atoms): 39 to 135 s each on 16 vCPUs (AMD EPYC, Intel Xeon).", "searches for saddles and their ends with a learned potential, and not DFT (105 atoms): 25 s on one shared H100.", "rev-vdW-DF2 force constants of an adsorbate by finite differences in our DFT code, 2 runs (105 atoms): 545 to 819 s each on 16 vCPUs (AMD EPYC)."]}